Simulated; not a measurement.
{"formula": "RbAmGeS4", "space_group": "P2_1", "property": "refractive index and optical absorption", "method": {"name": "r²SCAN+rVV10 by independent particles, moved to HSE06's gap, without excitons, local fields, phonons or spin–orbit coupling", "program": "dft", "known_error": "We have no test on magnets, and in our tests on 54 other crystals with direct gaps over 1.2 eV, it missed the refractive index measured below the gap by 3% on average."}, "notes": ["Spin–orbit coupling, which is left out, splits a partly filled f shell, and may change the gap and this spectrum markedly.", "The onsets share the error of HSE06's gap. We have no test on such magnets, and in our tests on four magnetic dioxides of actinides HSE06 missed the measured gap by 0.3 eV on average.", "Coordinates of k are in the reciprocal axes of the conventional cell.", "The remaining notes are on the crystal's structure and ground state.", "Nearly all the compounds of Am from which the hull is built are copies of like elements' compounds, so a missing competing phase is likelier than usual.", "A partly filled 5f shell has several states in r²SCAN, and a calculation can end in one that is up to 0.1 eV per atom above the lowest, with another gap and another ranking of the magnetic orders. In our tests against measurement, r²SCAN bound trivalent americium too weakly, by about 0.8 eV for each Am atom, and tetravalent by 0.4. So it can make americium divalent where it really isn't.", "The ground state's moments on americium are the spins alone, without the orbital moments that spin–orbit coupling brings. In trivalent americium, the usual kind, the orbital moment cancels the spin, so americium may really have no moment.", "r²SCAN puts the filled 5f levels of americium too high and the empty ones too low, so the real gap may be much wider than r²SCAN's.", "The ground state's two gaps alone don't show whether spin–orbit coupling has inverted the bands.", "With spin–orbit coupling a gap in r²SCAN+rVV10 is usually too narrow, unless the bands are inverted, so it needn't be nearer the real one than the gap without.", "r²SCAN+rVV10 can choose the wrong magnetic order, or give one to a crystal that really has none."], "caution": "Some of these results are doubtful; see the notes after them.", "structure": {"cell": {"a": 6.572, "b": 6.738, "c": 8.867, "beta": 108.28}, "sites": [["Rb", "2a", 0.2368, 0, 0.4371], ["Am", "2a", 0.2645, 0.0313, 0.9452], ["Ge", "2a", 0.286, 0.4855, 0.1763], ["S", "2a", 0.0709, 0.4269, 0.9324], ["S", "2a", 0.091, 0.4841, 0.3359], ["S", "2a", 0.4682, 0.7487, 0.7818], ["S", "2a", 0.4816, 0.7579, 0.2001]], "relaxed_in": "r²SCAN+rVV10", "starting_structure": "a guess, made by putting other elements into another crystal's structure, with its cell estimated from like compounds, by learned potentials and a fit to DFT's volumes"}, "values": {"refractive_index_at_long_wavelengths": 2.19, "electronic_permittivity": 4.78, "refractive_index_at_589_nm": 2.45, "refractive_index_at_589_nm_by_polarisation": {"perpendicular to the ab plane": 2.25, "along b": 2.48, "along a": 2.61}, "birefringence_at_long_wavelengths": 0.148, "birefringence_at_589_nm": 0.358, "abbe_number": null, "onset_of_direct_absorption_at_1_per_μm_eV": 2.1, "onset_above_band_gap_eV": 0.07, "onset_of_direct_absorption_at_10_per_μm_eV": 2.4, "direct_absorption_at_589_nm_per_μm": 1.2, "efficiency_of_an_ideal_solar_cell_0.5_μm_thick_by_direct_absorption_percent": 19.0}, "ground_state": {"method": "r²SCAN+rVV10", "program": "dft", "energy_above_hull_meV_per_atom": 0, "magnetic_order": "ferromagnetic", "kind_of_order_is_decided_in_this_method": false}, "notes_on_the_results": {"notes": ["Every transition is moved up by 1.63 eV, which makes the least direct gap 2.04 eV, as in HSE06. That is also its band gap, to within 0.02 eV.", "The transition across r²SCAN+rVV10's least direct gap, at a point near k = (0.07, 0, 0.4), is forbidden or nearly so: its Kane energy 2|p|²/m is under 0.01 eV. The first transition at that point whose mean Kane energy is 1 eV or more lies 2.73 eV higher.", "Some polarisation reaches 1 per μm at 2.08 eV, and at 2.25 eV all of them do, a spread of 0.17 eV. The first polarisation lies at 11° from a and the last nearly perpendicular to the ab plane, 70° apart.", "Up to 9 eV, the mean ε₂, smoothed by 0.1 eV, has peaks of 1.7 at 2.4 eV, 1.1 at 3.5 eV and 8.2 at 8.3 eV.", "Light of 589 nm lies above the direct gap, so the index there is the real part of a complex one, which we haven't tested and which can change fast with the wavelength. The mean index doesn't rise from 656 nm to 486, where it is 2.32 and 2.10, so it has no Abbe number.", "Sunlight (AM1.5G) offers 13.9 mA/cm² above the band gap of 2.03 eV, of which a film 500 nm thick on a mirror, with no reflection at its front, absorbs 11.9. With only the radiative loss of a perfect absorber with that gap, a film's efficiency would be 19.0%. That is as uncertain as the absorption near the edge.", "The shift exceeds the gap that it corrects, so the strength of the absorption near the edge is uncertain. Where that absorption is strong, the index is uncertain too, even at long wavelengths. In a magnet one shift for all transitions is crude, and those within an ion's own shell, which colour many such crystals, are missing. With Am, spin–orbit coupling could lower the edge by anything from almost nothing to about 1.2 eV, and no value from this spectrum is corrected for that. If p, d or f levels of Am form a band edge, spin–orbit coupling mixes them, which can brighten a weak or forbidden transition, though not one that parity forbids, and can shrink the spread between polarisations. r²SCAN+rVV10 misplaces the f levels of Am, so the transitions from or to them are unreliable.", "The remaining notes are on the crystal's structure and ground state.", "The magnetic order is undecided, since the lowest states are too close to rank with confidence."]}, "run_times": {"this_property": ["HSE06 single point with band energies, 2 runs (14 atoms, 24 k-points, bands at 7 k-points, spin-polarised): 6.9 to 11 min each on 16 vCPUs (Intel Xeon).", "PBEsol+U single point, 2 runs (14 atoms, 12 k-points, spin-polarised): 24 to 39 s each on 4 vCPUs (Intel Xeon).", "PBEsol+U search for the lowest filling of the orbitals (14 atoms, 12 k-points, spin-polarised, light settings): 94 s on 4 vCPUs (Intel Xeon).", "r²SCAN+rVV10 single point with independent-particle optics, 2 runs (14 atoms, 120 k-points, spin-polarised): 51 s (1 k-point for the optics, 43 empty bands) and 13 min (92 empty bands, k·p interpolation between the k-points) on 16 vCPUs.", "Together these used 8.8 vCPU-hours."]}}